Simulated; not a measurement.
{"material": "amorphous Y₀.₉Ge₀.₁O₁.₅₅ on 4H-SiC", "family": "amorphous insulators on GaN and silicon carbide", "design": {"channel": "4H-SiC", "host": "Y", "guest": "Ge", "share": 0.1, "nitrogen": 0}, "what": "one cell of amorphous Y₀.₉Ge₀.₁O₁.₅₅", "formula": "Y36Ge4O62", "method": "Quenched from the melt with the learned potential PET-MAD, which also gave the vibrations, and relaxed with its cell in r²SCAN (our DFT code). The gap with vibrations is from one snapshot, so its difference from the gap at rest is noisy. A gap is at Γ. It passes over one filled level for every 20 anions, and up to as many empty ones that are spread over fewer than ten atoms. The optical permittivity is from r²SCAN in VASP.", "check_against_measurements": {"summary": "Barriers for holes were compared with 18 photoemission values from three groups, mostly of simple oxides on GaN. A change of insulator within one group's values was 0.63 eV off, against 1.03 eV for predicting no change, but among the metal oxides alone it was hardly better than predicting no change. Barriers for electrons failed the same check (1.6 eV off, no better than no change), and oxynitrides, the interface's own dipole and the other properties are unchecked.", "properties": {"barrier for holes": {"bar": "missed, with an error in a change of 0.63 eV, where 0.5 was allowed and predicting no change gives 1.03", "least_change_taken_as_resolved": "0.65 eV"}}, "failed": {"barrier for electrons": "an error in a change of 1.63 eV, against a bar of 0.50 and 1.60 for predicting no change"}}, "known_limit": "Against 12 measured cases on GaN and SiC, ten of this method's conduction edges were within about 0.8 eV, as often high as low. MgO's was about 3 eV too low, and that of an oxide of Al and Ti 1.5 eV too high. So a change in the barrier for electrons between insulators was no better than predicting none.", "caveats": ["By our own rule, a cell is partly crystallised if its cations' strongest Bragg peak is over half a perfect crystal's. Glassy ones have 0.15 to 0.4 of it, and some lie between.", "The hybrid's gaps of these glasses can miss those of real films by about 2 eV either way. Silica's is 9.9 eV against a measured 8.9 (Afanas'ev and Stesmans, 2000), and MgO's barriers on GaN are 2.3 eV for holes and 0.1 for electrons, against a measured 1.2 and 2.8 (Supardan and colleagues, 2019)."], "quench_ps": 14.1, "partly_crystallised": false, "density_g_cm3": 4.885, "optical_permittivity_zz": 3.682, "gap_ev": {"r2scan": 3.721, "hse06": 4.727, "dielectric_dependent_pbe0": 5.654, "dielectric_dependent_pbe0_with_vibrations": 5.592}, "cations": {"Ge": {"anions_around": 4.0, "median_bond_angstrom": 1.764}, "Y": {"anions_around": 6.417, "median_bond_angstrom": 2.29}}, "largest_force_left_ev_angstrom": 0.024, "structure_from_learned_potential": {"lattice_angstrom": [[11.526, 0.0, 0.0], [0.0, 11.526, 0.0], [0.0, 0.0, 11.526]], "sites_fractional": [["Ge", 0.1497, 0.0362, 0.4918], ["Y", 0.0279, 0.5778, 0.1818], ["O", 0.1308, 0.6932, 0.3124], ["Y", 0.9786, 0.5253, 0.6044], ["Y", 0.3945, 0.1891, 0.4378], ["O", 0.334, 0.0366, 0.8134], ["O", 0.4829, 0.8243, 0.687], ["Y", 0.2166, 0.171, 0.889], ["O", 0.4825, 0.1584, 0.2748], ["O", 0.5317, 0.9709, 0.0312], ["Ge", 0.8095, 0.7457, 0.8744], ["O", 0.9333, 0.3534, 0.5306], ["O", 0.2177, 0.5039, 0.1435], ["Y", 0.7928, 0.4423, 0.4137], ["Y", 0.2305, 0.3961, 0.6912], ["Y", 0.7208, 0.4737, 0.7682], ["Y", 0.4149, 0.6679, 0.7845], ["Y", 0.6213, 0.2862, 0.2596], ["O", 0.0943, 0.2648, 0.7756], ["O", 0.6428, 0.8505, 0.2226], ["Y", 0.2758, 0.8197, 0.2743], ["O", 0.5748, 0.5863, 0.7264], ["O", 0.9419, 0.0424, 0.7519], ["O", 0.4219, 0.7145, 0.286], ["O", 0.4955, 0.6187, 0.4992], ["Y", 0.9806, 0.3831, 0.8961], ["O", 0.2683, 0.2131, 0.0723], ["O", 0.5402, 0.1193, 0.5416], ["Ge", 0.6614, 0.0436, 0.5891], ["O", 0.8703, 0.6751, 0.1762], ["Y", 0.4497, 0.1301, 0.0899], ["Y", 0.469, 0.1885, 0.7335], ["O", 0.7026, 0.1908, 0.1096], ["Y", 0.8859, 0.9014, 0.6383], ["Y", 0.3051, 0.5968, 0.4623], ["O", 0.4795, 0.3384, 0.12], ["O", 0.1334, 0.0212, 0.9911], ["O", 0.8449, 0.5968, 0.8716], ["O", 0.1064, 0.9344, 0.5971], ["Y", 0.0761, 0.3235, 0.4013], ["Y", 0.2971, 0.8979, 0.9615], ["O", 0.8048, 0.0946, 0.5596], ["O", 0.7333, 0.4388, 0.2227], ["O", 0.7471, 0.7991, 0.744], ["Y", 0.3126, 0.8979, 0.6504], ["O", 0.9983, 0.7165, 0.6281], ["O", 0.3724, 0.3013, 0.5903], ["O", 0.3538, 0.5478, 0.9356], ["O", 0.2938, 0.0583, 0.533], ["O", 0.6889, 0.8998, 0.5479], ["Y", 0.9484, 0.0192, 0.932], ["O", 0.7591, 0.0157, 0.9395], ["Y", 0.3191, 0.3627, 0.2086], ["Y", 0.6378, 0.7111, 0.5813], ["O", 0.2377, 0.2318, 0.327], ["O", 0.1432, 0.9688, 0.3531], ["Y", 0.75, 0.5562, 0.073], ["O", 0.3854, 0.4563, 0.3567], ["O", 0.5793, 0.344, 0.7336], ["Y", 0.4869, 0.391, 0.9403], ["O", 0.1105, 0.6305, 0.9896], ["O", 0.3367, 0.5443, 0.6531], ["O", 0.3133, 0.9707, 0.1516], ["O", 0.9124, 0.8843, 0.4465], ["O", 0.7154, 0.6475, 0.3999], ["O", 0.9431, 0.8225, 0.8758], ["O", 0.6779, 0.4138, 0.9497], ["Y", 0.5523, 0.5728, 0.3176], ["Y", 0.0766, 0.6958, 0.8144], ["Y", 0.8804, 0.296, 0.1658], ["Y", 0.7984, 0.7935, 0.3027], ["O", 0.8598, 0.9724, 0.2213], ["O", 0.932, 0.4506, 0.0634], ["O", 0.702, 0.7714, 0.9773], ["O", 0.2414, 0.7863, 0.7985], ["O", 0.6072, 0.3966, 0.4263], ["O", 0.8428, 0.322, 0.783], ["O", 0.293, 0.7436, 0.0873], ["O", 0.6331, 0.0655, 0.7408], ["O", 0.9696, 0.441, 0.3045], ["Y", 0.1655, 0.0958, 0.1851], ["Y", 0.0752, 0.7893, 0.4665], ["Ge", 0.254, 0.6047, 0.0351], ["Y", 0.5967, 0.9062, 0.854], ["O", 0.0125, 0.189, 0.2548], ["O", 0.3362, 0.307, 0.828], ["O", 0.0493, 0.1496, 0.4997], ["O", 0.2674, 0.7853, 0.4934], ["O", 0.5266, 0.2009, 0.9227], ["O", 0.9262, 0.2127, 0.9852], ["Y", 0.5129, 0.7715, 0.1116], ["Y", 0.7192, 0.2108, 0.9144], ["O", 0.5753, 0.6004, 0.1264], ["O", 0.1484, 0.4703, 0.5154], ["Y", 0.9361, 0.2074, 0.66], ["Y", 0.7059, 0.9958, 0.1191], ["Y", 0.5048, 0.4443, 0.5842], ["Y", 0.8932, 0.0801, 0.3696], ["O", 0.0722, 0.5066, 0.765], ["O", 0.4553, 0.7924, 0.9225], ["O", 0.787, 0.5362, 0.5977], ["O", 0.7914, 0.2379, 0.3368]]}, "structure_after_r2scan": {"lattice_angstrom": [[11.812, 0.098, 0.095], [0.098, 11.346, -0.278], [0.095, -0.278, 11.38]], "sites_fractional": [["Ge", 0.1576, 0.0377, 0.4937], ["Y", 0.022, 0.5775, 0.1879], ["O", 0.1302, 0.6861, 0.3168], ["Y", 0.9784, 0.5293, 0.5928], ["Y", 0.3962, 0.1845, 0.4342], ["O", 0.3361, 0.0362, 0.8172], ["O", 0.4841, 0.8249, 0.6923], ["Y", 0.2174, 0.1753, 0.8905], ["O", 0.4835, 0.1615, 0.2685], ["O", 0.5447, 0.9736, 0.033], ["Ge", 0.8096, 0.7472, 0.8789], ["O", 0.9341, 0.3502, 0.5298], ["O", 0.2141, 0.4986, 0.1452], ["Y", 0.7894, 0.4415, 0.4154], ["Y", 0.2296, 0.395, 0.6917], ["Y", 0.719, 0.4712, 0.7635], ["Y", 0.4138, 0.6682, 0.7873], ["Y", 0.6235, 0.2839, 0.2595], ["O", 0.0959, 0.2705, 0.7801], ["O", 0.6435, 0.8581, 0.2296], ["Y", 0.2696, 0.811, 0.2689], ["O", 0.572, 0.585, 0.7262], ["O", 0.9439, 0.0423, 0.7505], ["O", 0.419, 0.7127, 0.2736], ["O", 0.4896, 0.6219, 0.5001], ["Y", 0.9786, 0.4009, 0.8944], ["O", 0.2747, 0.2093, 0.0744], ["O", 0.5433, 0.1164, 0.5363], ["Ge", 0.6637, 0.0445, 0.5847], ["O", 0.8684, 0.6785, 0.1864], ["Y", 0.4547, 0.1328, 0.0818], ["Y", 0.4696, 0.1893, 0.7326], ["O", 0.7083, 0.1886, 0.1065], ["Y", 0.8773, 0.9, 0.641], ["Y", 0.3023, 0.5937, 0.4665], ["O", 0.4817, 0.3435, 0.123], ["O", 0.1341, 0.0241, 0.9923], ["O", 0.8393, 0.5938, 0.8764], ["O", 0.1173, 0.9419, 0.602], ["Y", 0.0756, 0.3231, 0.398], ["Y", 0.2907, 0.8954, 0.9628], ["O", 0.8042, 0.0966, 0.5616], ["O", 0.7291, 0.4391, 0.2238], ["O", 0.7468, 0.7955, 0.748], ["Y", 0.315, 0.8978, 0.6503], ["O", 0.9989, 0.7241, 0.6302], ["O", 0.3737, 0.2998, 0.5909], ["O", 0.3527, 0.5478, 0.9358], ["O", 0.2998, 0.056, 0.5298], ["O", 0.6938, 0.8952, 0.5427], ["Y", 0.9521, 0.0241, 0.9321], ["O", 0.7665, 0.0131, 0.9316], ["Y", 0.3209, 0.3613, 0.2106], ["Y", 0.634, 0.7082, 0.5827], ["O", 0.2399, 0.2297, 0.3274], ["O", 0.1464, 0.9663, 0.3518], ["Y", 0.7515, 0.5579, 0.0772], ["O", 0.3905, 0.4515, 0.3615], ["O", 0.5771, 0.3447, 0.7297], ["Y", 0.494, 0.398, 0.9443], ["O", 0.1016, 0.5917, 0.9723], ["O", 0.3323, 0.5449, 0.6552], ["O", 0.3179, 0.9626, 0.1504], ["O", 0.9172, 0.8871, 0.4499], ["O", 0.7059, 0.6484, 0.4006], ["O", 0.9418, 0.8189, 0.8833], ["O", 0.679, 0.4149, 0.9475], ["Y", 0.5497, 0.5713, 0.3146], ["Y", 0.0786, 0.6979, 0.8116], ["Y", 0.8787, 0.2923, 0.163], ["Y", 0.79, 0.7996, 0.3171], ["O", 0.8575, 0.9714, 0.2267], ["O", 0.9257, 0.4511, 0.0702], ["O", 0.7048, 0.781, 0.9853], ["O", 0.2418, 0.7843, 0.7961], ["O", 0.6084, 0.3972, 0.4288], ["O", 0.8443, 0.3249, 0.7823], ["O", 0.2523, 0.7412, 0.0781], ["O", 0.6327, 0.0631, 0.7387], ["O", 0.9658, 0.4492, 0.3139], ["Y", 0.1724, 0.0934, 0.1861], ["Y", 0.0779, 0.7942, 0.4698], ["Ge", 0.2399, 0.5924, 0.0297], ["Y", 0.5949, 0.9062, 0.8527], ["O", 0.015, 0.1887, 0.2507], ["O", 0.3355, 0.3071, 0.8305], ["O", 0.0581, 0.153, 0.4999], ["O", 0.2679, 0.785, 0.4908], ["O", 0.5323, 0.2043, 0.9196], ["O", 0.9226, 0.2159, 0.9799], ["Y", 0.518, 0.7798, 0.1166], ["Y", 0.7234, 0.2088, 0.9101], ["O", 0.5778, 0.6024, 0.1214], ["O", 0.1513, 0.4673, 0.5129], ["Y", 0.9429, 0.2082, 0.6619], ["Y", 0.7144, 0.9886, 0.1139], ["Y", 0.5001, 0.444, 0.5829], ["Y", 0.8987, 0.0838, 0.3713], ["O", 0.0653, 0.5099, 0.7513], ["O", 0.4518, 0.7947, 0.9313], ["O", 0.7881, 0.5431, 0.5973], ["O", 0.7927, 0.2389, 0.3358]]}, "run_times": ["r²SCAN and HSE06 on the channel's crystal in our DFT code (8 atoms): 8 s on 16 vCPUs (Intel Xeon).", "melt, quench and vibrations of the glass with PET-MAD, 6 runs (102 atoms): 1,871 to 2,414 s each on 4 vCPUs (AMD EPYC).", "r²SCAN relaxation of the glass in our DFT code, 6 runs (102 atoms): 98 to 624 s each on 16 vCPUs (AMD EPYC, Intel Xeon).", "levels of the glass in our DFT code, once with HSE06 and twice with dielectric-dependent PBE0, 6 runs (102 atoms): 243 to 531 s each on 16 vCPUs (AMD EPYC, Intel Xeon).", "melt and quench of the insulator on the channel with PET-MAD, 10 runs (277 atoms): 1,085 to 1,620 s each on 16 vCPUs (AMD EPYC, Intel Xeon).", "r²SCAN relaxation of the stack in our DFT code, 10 runs (373 atoms): 204 to 684 s each on 16 vCPUs (AMD EPYC, Intel Xeon)."]}